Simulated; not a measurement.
{"formula": "Mg2CdSe3", "space_group": "Cc", "property": "point defect", "of": {"defect": "Se on Cd's site"}, "method": {"name": "r²SCAN+rVV10 supercell at one k-point, searched from several starting structures in PBEsol, corrected for its size, and set against HSE06's band edges", "program": "VASP 6.6.1, with our DFT code for the band edges and the permittivity, and pydefect 0.10.1 for the correction"}, "notes": ["Charges from +4 to −2 were calculated, in a supercell of 48 atoms whose images lie 11.2 Å apart. There, at one mean-value k-point, away from Γ, VASP relaxed 22 defect structures with PBEsol, and then, with r²SCAN+rVV10, the best at each charge that the defect held. A relaxation stops, often at its first step in the second functional, once it is predicted to gain under 4 meV more in the first or 8 meV in the second, and that gain is counted. One that runs out of steps may have up to 50 meV left. The size correction (after Kumagai and Oba) uses a static permittivity of 7.5.", "The remaining notes are on the crystal's structure and ground state.", "The gap in r²SCAN+rVV10 is typically 20 to 30% too narrow, by our tests."], "caution": "Some of these results are doubtful; see the notes after them.", "values": {"host_band_gap_eV": 2.88, "stable_charges": [2, 1, 0, -1, -2], "transition_levels": [{"charges": "+2/+1", "above_valence_band_eV": 0.34, "below_conduction_band_eV": 2.55}, {"charges": "+1/0", "above_valence_band_eV": 0.85, "below_conduction_band_eV": 2.04}, {"charges": "0/-1", "above_valence_band_eV": 2.15, "below_conduction_band_eV": 0.74}, {"charges": "-1/-2", "above_valence_band_eV": 2.21, "below_conduction_band_eV": 0.68}], "formation_energy_with_fermi_level_at_valence_band_top_eV": {"+2": 0.59, "+1": 0.93, "0": 1.77, "-1": 3.92, "-2": 6.13}, "formation_energy_with_fermi_level_in_mid_gap_eV": 1.77, "growth_for_these_energies": {"favours_the_defect": "most", "chemical_potentials_from_elements_at_0_K_eV": {"Se": -0.07, "Cd": -1.39}, "in_equilibrium_with": ["the phases into which the crystal would decompose, in its place", "solid CdSe from the Materials Project", "solid MgSe from the Materials Project", "solid MgSe₂ from the Materials Project"]}, "opposite_growth": {"chemical_potentials_from_elements_at_0_K_eV": {"Se": -1.45, "Cd": 0.0}, "in_equilibrium_with": ["the phases into which the crystal would decompose, in its place", "elemental Cd", "solid CdSe from the Materials Project"], "adds_to_formation_energy_eV": 2.77}, "unpaired_electrons": {"+2": 0, "+1": 1, "0": 0, "-1": 1, "-2": 0}, "capture_of_a_carrier": {"charge_before": 1, "captures": "electron", "zero_phonon_line_eV": 2.04, "relaxation_energy_eV": 0.66, "mean_phonon_energy_meV": 24, "huang_rhys_factor": null, "classical_barrier_to_nonradiative_capture_eV": 0.72, "emission_peak_if_radiative_eV": 1.38, "emission_width_at_300_K_eV": 0.45}}, "structure": {"cell": {"a": 7.327, "b": 12.691, "c": 7.33, "beta": 109.48}, "sites": [["Mg", "4a", 0, 0.0828, 0], ["Mg", "4a", 0.0017, 0.2488, 0.5], ["Cd", "4a", 0.0019, 0.415, 0.001], ["Se", "4a", 0.3707, 0.0874, 0.1184], ["Se", "4a", 0.373, 0.2552, 0.6287], ["Se", "4a", 0.385, 0.4168, 0.129]], "relaxed_in": "r²SCAN+rVV10", "starting_structure": "a calculated one from the Alexandria database"}, "ground_state": {"method": "r²SCAN+rVV10", "program": "our DFT code", "energy_above_hull_meV_per_atom": 17, "magnetic_order": "none"}, "notes_on_the_results": {"notes": ["Aligned by the mean electrostatic potential, HSE06's valence-band top lies 0.31 eV below r²SCAN+rVV10's, and its conduction-band bottom 0.13 eV above r²SCAN+rVV10's, whose gap is 2.44 eV with the supercell's settings. Unless it is said below, a deep level stays put while those edges move, so its depth changes by that edge's shift.", "At a charge of +2, it has 4 Se at 2.56 to 2.62 Å, where Cd had 4 Se at 2.65 Å. At a charge of +1, with one unpaired electron and 83% of the atoms' spin on two Se, it has 4 Se at 2.55 to 3.10 Å, where Cd had 4 Se at 2.65 Å, and lies 0.6 Å off the site. At a charge of 0, it has 3 Se at 2.57 to 2.61 Å, where Cd had 4 Se at 2.65 Å (of which 1 Se is now 3.45 Å away), and lies 1.0 Å off the site. At a charge of −1, with one unpaired electron and 60% of the atoms' spin on one Se, it has 2 Se at 2.51 to 2.71 Å and 1 Mg at 3.04 Å, where Cd had 4 Se at 2.65 Å (of which 2 Se are now 3.13 to 3.54 Å away), and lies 1.3 Å off the site. At a charge of −2, it has 2 Se at 2.48 to 2.92 Å and 2 Mg at 2.66 to 2.69 Å, where Cd had 4 Se at 2.65 Å (of which 2 Se are now 3.66 to 3.71 Å away), and lies 1.7 Å off the site, and one Se atom has moved 1.1 Å away from the defect's site.", "These energies put the crystal 17 meV per atom above its competing phases of other formulas, which is within the functional's error, so it is taken as level with them, which narrows the chemical potentials' range or fixes them.", "At a charge of +1 the defect can capture an electron from the conduction-band bottom, which frees 2.04 eV. The atoms then move, by 11.7 amu^½ Å in mass-weighted distance, and give 0.66 eV to phonons, so the emission peaks at 1.38 eV. Of that relaxation, 0.13 eV is the correction for the cell's size, mostly for the ions' polarisation beyond it. The motion and its forces are only those within the cell. By the forces that set off that motion, the phonons' mean energy is 24 meV, and so the Huang–Rhys factor is 27. That makes the band 0.30 eV wide at half its height in the cold, and 0.45 eV at 300 K. The two states' parabolas cross 0.72 eV up, which is the classical barrier to capture without light. Any error in HSE06's gap passes into these energies. Stiff modes rule the phonons' mean energy, and far softer ones the atoms' motion, so that Huang–Rhys factor can't be trusted. In our tests in GaN, this method's emission peaks were 0.15 to 0.9 eV too low.", "The charge −1 is stable by only 0.03 eV, which is within this method's error, so it may not be stable at all. Only the nearest neighbours are listed, so longer bonds may be left out. HSE06 often makes so wide a gap too narrow, by a few tenths of an eV or, in the widest, by over 2 eV, so levels may lie further from one edge or both than is given, and one just inside the true gap may be missed. The edges' error also passes into the formation energies of charged states, and of those with a shallow or localised carrier."], "on_the_method": {"known_error": "This sort of defect wasn't checked systematically, but donors' levels deeper than 0.1 eV were 0.4 eV from measured ones on average, and anion vacancies' 0.6 eV; formation energies were 0.5 eV off for Schottky and Frenkel pairs, nearly all in halides, and a like calculation of neutral oxygen vacancies was 0.8 eV off."}}, "run_times": {"this_property": ["Our DFT code, r²SCAN single point, 2 runs (12 atoms): 19 s (36 k-points) and 56 s (5×5×5 k-mesh) on 4 vCPUs (Intel Xeon).", "Our DFT code, r²SCAN single point with band energies, 2 runs (12 atoms, 36 k-points): 28 s (bands at 13 k-points) and 73 s (bands at 78 k-points) on 4 vCPUs (Intel Xeon).", "Our DFT code, HSE06 single point with band energies (12 atoms, 36 k-points, bands at 1 k-point): 2.1 min on 16 vCPUs (AMD EPYC).", "Our DFT code, r²SCAN single point with band energies (12 atoms, 4×4×4 k-mesh, bands at 4 k-points): 20 s on 4 vCPUs (AMD EPYC).", "Our DFT code, r²SCAN DFPT Γ-point phonons, permittivity and Born charges with their ground state (12 atoms, 60 k-points, further k-points of its own for the field's response): 1.8 min on 16 vCPUs (AMD EPYC).", "pydefect, finite-size charge corrections, 23 runs: 2 to 3 s each on 4 vCPUs (AMD EPYC), summing to 49 s.", "Its runs, timed or not, include those on the perfect crystal, and any on an element, but not those behind its hull of competing phases."]}}